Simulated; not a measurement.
{"formula": "LiCa2BiSe4", "space_group": "P2/m", "property": "refractive index and optical absorption", "method": {"name": "r²SCAN with spin–orbit coupling, by independent particles, with the shift that would give HSE06's gap without the coupling, and without excitons, local fields or phonons", "program": "dft", "known_error": "In our tests it missed 15 measured gaps of compounds of Tl, Pb or Bi by 0.4 eV on average, mostly too low, and eight refractive indices were 4% too high."}, "notes": ["Each transition is smeared by 0.1 eV, which limits how well an onset is placed.", "The remaining notes are on the crystal's structure and ground state.", "Without spin–orbit coupling, the gap in r²SCAN+rVV10 of a compound of Pb, Bi or Po can be far wider than the real one, as it is in PbTe and Bi₂Te₃.", "With spin–orbit coupling a gap in r²SCAN+rVV10 is usually too narrow, so it needn't be nearer the real one than the gap without."], "caution": "Some of these results are doubtful; see the notes after them.", "structure": {"cell": {"a": 7.136, "b": 4.157, "c": 7.141, "beta": 108.86}, "sites": [["Li", "1a", 0, 0, 0], ["Ca", "1f", 0, 0.5, 0.5], ["Ca", "1g", 0.5, 0, 0.5], ["Bi", "1e", 0.5, 0.5, 0], ["Se", "2m", 0.245, 0, 0.756], ["Se", "2n", 0.2469, 0.5, 0.2469]], "relaxed_in": "r²SCAN+rVV10", "starting_structure": "a calculated one from the Alexandria database"}, "values": {"refractive_index_at_long_wavelengths": 2.85, "electronic_permittivity": 8.12, "refractive_index_at_589_nm": 3.5, "refractive_index_at_589_nm_by_polarisation": {"at 49° from c": 3.34, "along b": 3.46, "at 30° from a": 3.68}, "birefringence_at_long_wavelengths": 0.145, "birefringence_at_589_nm": 0.341, "abbe_number": null, "onset_of_direct_absorption_at_1_per_μm_eV": 1.79, "onset_above_band_gap_eV": 0.2, "onset_of_direct_absorption_at_10_per_μm_eV": 2.21, "direct_absorption_at_589_nm_per_μm": 6.3, "efficiency_of_an_ideal_solar_cell_0.5_μm_thick_by_direct_absorption_percent": 24.2}, "ground_state": {"method": "r²SCAN+rVV10", "program": "dft", "energy_above_hull_meV_per_atom": 49, "magnetic_order": "none"}, "notes_on_the_results": {"notes": ["Every transition is moved up by 0.35 eV, which without the coupling would make the least direct gap 2.30 eV, as in HSE06. The coupling narrows r²SCAN's least direct gap by 0.62 eV, to 1.32 eV, which the shift makes 1.68 eV. It narrows r²SCAN's band gap by 0.66 eV, and the same change turns the 2.24 eV in HSE06 into 1.58 eV.", "Some polarisation reaches 1 per μm at 1.75 eV, and at 1.95 eV all of them do, a spread of 0.20 eV. The first polarisation lies at 16° from a and the last at 35° from c, 90° apart.", "Up to 9 eV, the mean ε₂, smoothed by 0.1 eV, has peaks of 8.0 at 3.1 eV and 12 at 5.1 eV.", "Light of 589 nm lies above the direct gap, so the index there is the real part of a complex one, which we haven't tested and which can change fast with the wavelength. The mean index rises by 0.0795 from 656 to 486 nm, for an Abbe number of 31.4, which doesn't count, since the crystal absorbs at or near those wavelengths.", "Sunlight (AM1.5G) offers 26.1 mA/cm² above the band gap of 1.58 eV, of which a film 500 nm thick on a mirror, with no reflection at its front, absorbs 20.5 by direct transitions. With only the radiative loss of a perfect absorber with that gap, a film's efficiency would be 24.2%.", "Without the coupling, by the same functional and shift, absorption would reach 1 per μm at 2.42 eV, which is 0.18 eV above its band gap of 2.24 eV; the spread between polarisations would be 0.27 eV; the index at 589 nm would be 3.06; a film's efficiency would be 13.3%."]}, "run_times": {"this_property": ["r²SCAN single point, 2 runs (8 atoms): 11 s (54 k-points) and 16 s (210 k-points) on 4 vCPUs (Intel Xeon).", "r²SCAN single point with band energies, 2 runs (8 atoms, 54 k-points): 23 s (bands at 40 k-points) and 39 s (bands at 114 k-points) on 4 vCPUs (Intel Xeon).", "HSE06 single point with band energies (8 atoms, 54 k-points, bands at 6 k-points): 8 s on 16 vCPUs (AMD EPYC).", "r²SCAN+SOC single point with band energies (8 atoms, 54 k-points, with a search for the band edges over many further k-points): 14 s on 16 vCPUs (Intel Xeon).", "r²SCAN+SOC single point with independent-particle optics (8 atoms, 80 k-points, 2,160-point k-mesh for the optics, 196 bands): 8.8 min on 16 vCPUs (Intel Xeon).", "r²SCAN single point with independent-particle optics (8 atoms, 80 k-points, 2,160-point k-mesh for the optics, 98 bands): 63 s on 16 vCPUs (Intel Xeon).", "r²SCAN single point with independent-particle optics (8 atoms, 80 k-points, 98 bands, k·p interpolation between the k-points): 66 s on 4 vCPUs (Intel Xeon).", "Together these used 2.9 vCPU-hours."]}}